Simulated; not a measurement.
{"formula": "ScRuAl4", "space_group": "Pmma", "property": "Mössbauer parameters", "of": {"nucleus": "99Ru"}, "method": {"name": "r²SCAN", "program": "dft", "known_error": "In our tests its isomer shifts missed 11 measured ones by 0.06 mm/s on average, of a range of 1.9."}, "notes": ["The parameters are for atoms at rest. Velocities are for the γ ray of 89.4 keV. The coupling is eQVzz, for the excited level's tabulated quadrupole moment Q of +231 mb (Stone, IAEA, INDC(NDS)-0833, 2021).", "The isomer shift is against Ru metal, from the density at the nucleus by a straight line that is fitted to the measured shifts of 11 sites. Four of those are complex ions, which we calculated in salts of our own choice. We haven't compared this nucleus's calculated couplings with measured ones."], "caution": "Some of these results are doubtful; see the notes after them.", "structure": {"cell": {"a": 7.72, "b": 4.016, "c": 6.604}, "sites": [["Sc", "2e", 0.25, 0, 0.3817], ["Ru", "2e", 0.25, 0, 0.7937], ["Al", "2a", 0, 0, 0], ["Al", "2f", 0.25, 0.5, 0.05], ["Al", "4j", 0.0619, 0.5, 0.6886]], "relaxed_in": "r²SCAN", "starting_structure": "a calculated one from the Alexandria database"}, "values": {"sites": {"Ru": {"isomer_shift_mm_per_s": -0.16, "quadrupole_coupling_mm_per_s": -0.17, "Vzz_1e21_V_per_m2": -2.18, "asymmetry": 0.63, "Vzz_axis": "along b"}}}, "ground_state": {"method": "r²SCAN", "program": "dft", "energy_above_hull_meV_per_atom": 103, "magnetic_order": "none"}, "notes_on_the_results": {"notes": ["At Ru, a coarser mesh of k-points changes the quadrupole coupling by 0.02 mm/s.", "By Löwdin's projections, Ru's d orbitals hold 7.76 electrons, and dxy + dx²−y² − (dxz + dyz)/2 − dz² is −0.02, with z along the axis of Vzz. These counts move charge from anions to cations, so they compare only between sites with like neighbours, and to about 0.03 electron. A positive imbalance makes Vzz more positive, but uneven p orbitals, which aren't counted, often outweigh it."]}, "run_times": {"this_property": ["r²SCAN single point with electric field gradients, 2 runs (12 atoms): 4 s (450 k-points) and 12 s (924 k-points) on 16 vCPUs.", "r²SCAN single point (12 atoms, 450 k-points): 9 s on 16 vCPUs (Intel Xeon).", "Together these used 6.7 vCPU-minutes."]}}